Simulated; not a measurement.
{"formula": "Cu6TaNbSe8", "space_group": "F-43m", "property": "point defect", "of": {"defect": "N on Se's site", "site": ["Se", "16e", 0.1245, 0.1245, 0.1245]}, "method": {"name": "r²SCAN supercell at one k-point, searched from several starting structures in PBEsol, corrected for its size, and set against HSE06's band edges", "program": "VASP 6.6.1, with our DFT code for the band edges and the permittivity, and pydefect 0.10.1 for the correction", "known_error": "Twenty-four acceptors' levels were 0.26 eV from measured ones on average, and mostly too deep; formation energies were 0.5 eV off for Schottky and Frenkel pairs, nearly all in halides, and a like calculation of neutral oxygen vacancies was 0.8 eV off."}, "notes": ["N₂ is taken as no richer than at 1000 K and 1 bar, and all else is at 0 K.", "Only the nearest neighbours are listed, so longer bonds may be left out.", "The remaining notes are on the crystal's structure and ground state.", "r²SCAN puts Cu's and Ag's filled d levels too high, so such a compound's gap is typically 0.6 to 1.1 eV too narrow, and can close."], "caution": "Some of these results are doubtful; see the notes after them.", "values": {"host_band_gap_eV": 2.3, "stable_charges": [0, -1], "further_charges_may_be_stable": true, "transition_levels": [{"charges": "0/-1", "above_valence_band_eV": null, "below_conduction_band_eV": null}], "formation_energy_with_fermi_level_at_valence_band_top_eV": {"0": null, "-1": 3.33}, "formation_energy_with_fermi_level_in_mid_gap_eV": 2.18, "growth_for_these_energies": {"favours_the_defect": "most", "chemical_potentials_from_elements_at_0_K_eV": {"N": -1.03, "Se": -0.78}, "in_equilibrium_with": ["elemental Cu", "N₂ gas at 1000 K and 1 bar", "solid Cu₃NbSe₄ from the Materials Project", "solid TaN from the Materials Project"]}, "unpaired_electrons": {"0": 1, "-1": 0}}, "structure": {"cell": {"a": 11.33}, "sites": [["Cu", "24f", 0.2503, 0, 0], ["Ta", "4a", 0, 0, 0], ["Nb", "4b", 0.5, 0.5, 0.5], ["Se", "16e", 0.1245, 0.1245, 0.1245], ["Se", "16e", 0.6247, 0.6247, 0.6247]], "relaxed_in": "r²SCAN", "starting_structure": "a calculated one from the Materials Project"}, "ground_state": {"method": "r²SCAN", "program": "our DFT code", "energy_above_hull_meV_per_atom": 0, "magnetic_order": "none"}, "notes_on_the_results": {"notes": ["Charges from +1 to −1 were calculated, in a supercell of 64 atoms whose images lie 11.3 Å apart. There, at one mean-value k-point, away from Γ, VASP relaxed ten defect structures with PBEsol, and then, with r²SCAN, the best at each charge that the defect held. A relaxation stops, often at its first step in the second functional, once it is predicted to gain under 4 meV more in the first or 8 meV in the second, and that gain is counted. One that runs out of steps may have up to 50 meV left. The size correction (after Kumagai and Oba) uses a static permittivity of 7.0. Of two sites it is on the one that is lowest at a charge of −1, by 0.15 eV in PBEsol. Its other charges were started only there, and on another site its levels may differ.", "Aligned by the mean electrostatic potential, HSE06's valence-band top lies 0.51 eV below r²SCAN's, and its conduction-band bottom 0.16 eV above r²SCAN's, whose gap is 1.63 eV with the supercell's settings. These values leave out spin–orbit coupling, which narrows the ground state's gap by 0.02 eV. Unless it is said below, a deep level stays put while those edges move, so its depth changes by that edge's shift.", "At a charge of 0 the hole has a wide orbital made of the band's own states, so that hole's energy is counted from the valence-band top, and moves with it from r²SCAN to HSE06. It isn't clear whether one of its orbitals shifts with a band edge from r²SCAN to HSE06, which leaves its acceptor level (between 0.36 and 0.86 eV above the valence-band top) unsettled.", "At a charge of −1, it has 1 Ta at 1.88 Å and 3 Cu at 2.03 Å, where Se had 1 Ta at 2.44 Å and 3 Cu at 2.45 Å, and lies 0.7 Å off the site. At a charge of 0, with one unpaired electron and 57% of the atoms' spin on three Cu, one N and three Se, it has 1 Ta at 1.88 Å and 3 Cu at 2.02 Å, where Se had 1 Ta at 2.44 Å and 3 Cu at 2.45 Å, and lies 0.7 Å off the site.", "At a charge of 0 the defect can capture an electron from the conduction-band bottom, which frees 1.94 eV. Its luminescence isn't settled, since its level (0/−1) turns on whether one of its orbitals moves with a band edge, which is in doubt, so these numbers are only for information. The atoms then move, by 0.8 amu^½ Å in mass-weighted distance, and give 0.03 eV to phonons, so the emission peaks at 1.91 eV. They relax too little within the cell for the phonons' energy to be told from noise, but by a classical estimate the band is 0.09 eV wide at half its height at 300 K. As it came, that energy is 26 meV, for a Huang–Rhys factor of 1.0, which is only for information. The two states' parabolas cross 34.7 eV up, which is the classical barrier to capture without light. Any error in HSE06's gap passes into these energies.", "These further numbers aren't settled. At a charge of 0 the search for a trapped hole found one that is bound by 0.72 eV, but only 23% of it lies on its leading atom. The distortion that traps the hole costs 0.03 eV, so that its light would peak at 1.55 eV.", "These numbers aren't settled, and are only for information. With the Fermi level at the valence-band top, the formation energy came out at 2.98 eV at a charge of 0. Counted from the valence-band top, the runs put the level (0/−1) at 0.36 eV.", "With the Fermi level at the valence-band top, the formation energy is 3.18 eV at a charge of +1. By these runs that charge is never stable, and in a larger cell the defect may not keep it."]}, "run_times": {"this_property": ["Our DFT code, r²SCAN single point (16 atoms, 3×3×3 k-mesh): 14 s on 4 vCPUs (AMD EPYC).", "Our DFT code, HSE06 single point with band energies (16 atoms, 3×3×3 k-mesh, bands at 1 k-point): 56 s on 16 vCPUs (AMD EPYC).", "Our DFT code, r²SCAN single point with band energies (16 atoms, 4×4×4 k-mesh, bands at 4 k-points): 25 s on 4 vCPUs (AMD EPYC).", "Our DFT code, r²SCAN DFPT Γ-point phonons, permittivity and Born charges with their ground state (16 atoms, 4×4×4 k-mesh, further k-points of its own for the field's response): 63 s on 16 vCPUs (AMD EPYC).", "pydefect, finite-size charge corrections, 17 runs: 2 to 5 s each on 4 vCPUs, summing to 43 s.", "Its runs, timed or not, include those on the perfect crystal, and any on an element, but not those behind its hull of competing phases."]}}